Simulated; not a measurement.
{"formula": "RaBrCl", "space_group": "Pnma", "property": "relaxed structure and formation energy", "method": {"name": "r²SCAN+rVV10", "program": "dft", "known_error": "On compounds with a large volume per atom in our tests, it missed measured formation enthalpies by 0.06 eV per atom and volumes by 1.7% on average."}, "notes": ["The values with spin–orbit coupling rest on a further run, with no atom moved. All the others leave it out.", "The hull is built from a list of measured and predicted phases of these elements, in the same method. Most of those were relaxed by a learned potential and then loosely by DFT, which in a few left the potential's cell as it was.", "The formation energy is relative to bcc Ra, solid Br₂ and Cl₂ molecules.", "Rough estimates, from structures that learned potentials relaxed, put some other structures of this formula higher, and DFT didn't calculate them.", "Nearly all the compounds of Ra from which the hull is built are copies of like elements' compounds, so a missing competing phase is likelier than usual.", "Radium has no stable isotope, so this crystal is radioactive.", "The gap of a halide in r²SCAN+rVV10 is typically 25 to 35% too narrow, by our tests.", "With spin–orbit coupling a gap in r²SCAN+rVV10 is usually too narrow, so it needn't be nearer the real one than the gap without."], "structure": {"cell": {"a": 8.302, "b": 4.933, "c": 9.706}, "sites": [["Ra", "4c", 0.2375, 0.25, 0.1211], ["Br", "4c", 0.4696, 0.25, 0.8259], ["Cl", "4c", 0.3563, 0.25, 0.4327]], "relaxed_in": "r²SCAN+rVV10", "before_relaxation": {"source": "a guess, made by putting other elements into another crystal's structure, with its cell estimated from like compounds, by learned potentials and a fit to DFT's volumes", "space_group": "Pnma", "cell": {"a": 8.468, "b": 4.979, "c": 9.746}, "sites": [["Ra", "4c", 0.2315, 0.25, 0.1241], ["Br", "4c", 0.471, 0.25, 0.8317], ["Cl", "4c", 0.3562, 0.25, 0.4326]]}}, "values": {"formation_energy_eV_per_atom": -2.777, "energy_above_hull_meV_per_atom": 0, "cohesive_energy_eV_per_atom": 4.27, "band_gap_eV": 5.18, "gap_is_direct": true, "least_direct_gap_eV": 5.18, "density_g_per_cm3": 5.7, "volume_Å3_per_atom": 33.13, "magnetic_order": "none", "formation_energy_with_spin_orbit_eV_per_atom": -2.772, "band_gap_with_spin_orbit_eV": 5.03, "least_direct_gap_with_spin_orbit_eV": 5.03, "dimensions_of_bonding": 3, "is_polar": false, "nearest_neighbours_Å": {"Ra–Cl": 3.17, "Ra–Br": 3.45}, "neighbours": {"Ra": "4 Cl (2 at 3.17, 1 at 3.18 and 1 at 3.21 Å) and 5 Br (1 at 3.45, 2 at 3.50 and 2 at 3.60 Å)", "Br": "5 Ra (1 at 3.45, 2 at 3.50 and 2 at 3.60 Å)", "Cl": "4 Ra (2 at 3.17, 1 at 3.18 and 1 at 3.21 Å)"}, "lowest_mixture_of_other_formulas": [{"formula": "Ra3Br4Cl2", "space_group": "P1", "share_of_atoms": 0.75, "formation_energy_eV_per_atom": -2.685, "structure_is_by_analogy": true}, {"formula": "RaCl2", "space_group": "Pnma", "share_of_atoms": 0.25, "formation_energy_eV_per_atom": -2.971, "structure_is_by_analogy": true}], "energy_above_that_mixture_meV_per_atom": -20}, "notes_on_the_results": {"notes": ["DFT reaches this structure both by itself and after a learned potential has taken the relaxation's first steps. No distortion of lower symmetry was looked for, except any that an order of spins or orbitals brings, so the crystal may be unstable against one.", "Through its 5 Br and 4 Cl, Ra shares faces with 4 Ra, edges with 8 Ra, and corners with 4 Ra.", "The relaxed crystal is itself among the listed phases, one built by analogy with a form of BaBrCl.", "No moments survive from a start with parallel spins.", "The band gap is direct, at Γ."]}, "run_times": {"relaxation_and_ground_state": ["The learned potential PET-MAD, first guess at the structure, which DFT may not use (12 atoms): 11 s on 4 vCPUs (AMD EPYC).", "r²SCAN+rVV10 single point, 4 runs (12 atoms): from 33 s (16 k-points) to 99 s (24 k-points, spin-polarised) on 4 vCPUs (Intel Xeon), summing to 4.8 min.", "r²SCAN+rVV10 relaxation, 2 runs (12 atoms): 77 s (16 k-points, 3 steps) and 3.1 min (24 k-points, 7 steps) on 4 vCPUs (Intel Xeon).", "r²SCAN+rVV10 single point with band energies (12 atoms, 24 k-points, bands at 54 k-points): 27 s on 16 vCPUs (Intel Xeon).", "r²SCAN+rVV10 single point with band energies (12 atoms, 24 k-points, bands at 4 k-points): 27 s on 4 vCPUs (Intel Xeon).", "r²SCAN+rVV10+SOC single point with band energies, 2 runs (12 atoms, 16 k-points): 1.7 min (bands at 13 k-points) and 7.6 min (with a search for the band edges over many further k-points) on 16 vCPUs (Intel Xeon).", "Together these used 3.3 vCPU-hours."]}}